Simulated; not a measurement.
{"defect": "a dangling bond on As, backed by one Al, one Ga and one In", "passivant": "OH", "place": "1.1 Å into the In₀.₅Ga₀.₅As from interface 1, the upper As-terminated (001) face of In₀.₅Ga₀.₅As under Al₂O₃", "stack": "Al₂O₃ on As-terminated In₀.₅Ga₀.₅As(001)", "series": ["one dangling bond's passivants (at H106, a dangling bond on As, backed by one Al, one Ga and one In) in a stack of Al₂O₃ on As-terminated In₀.₅Ga₀.₅As(001), by the passivant", "OH on the dangling bonds in a stack of Al₂O₃ on As-terminated In₀.₅Ga₀.₅As(001)"], "model": "The clean cell has 247 atoms and is 11.8 × 11.7 Å in the plane. It repeats 20 Å of In₀.₅Ga₀.₅As and 12 Å of amorphous Al₂O₃, with no vacuum. The cell is a periodic stack of 20 Å of In₀.₅Ga₀.₅As(001), at its own r²SCAN lattice in the plane, and 12 Å of amorphous Al₂O₃, of about 3.2 g/cm³. The alloy is ordered, with In and Ga in alternate planes that are normal to the interface. The channel's two faces have 13 As–Al and 4 As–H bonds, and 4 As–As between their own atoms. The film has just enough oxygen to close every shell. The learned potentials NEP89 and PET-MAD melted the film and cooled it over about 110 ps, with restraints that kept the faces' chosen bonds, the layers and a small dipole, and kept it from crystallising. It was chosen from several such quenches for a clean gap and a weak field in the channel, in r²SCAN. r²SCAN made and undid 12 defects in it, to let it settle, and relaxed its atoms and its period. A real interface has many local structures, and this is only one model. Its faces' As was allowed to bond to the film's metal but not to O, which sets a large dipole. Seven As atoms there are threefold. In HSE06 the film's bands, and probably its defects' levels with them, lie 1.7 eV lower against the channel than on a cation-terminated (001) face, and the barrier for electrons is 1.1 eV in place of 2.8. Measured barriers are nearer the latter.", "method": "Plane-wave PAW DFT in our DFT code, with waves that fade out about a cutoff of 510 eV and end at 561, the one k-point (¼, ¼, ¼) and 0.01 eV of Gaussian smearing. The meta-GGA r²SCAN and the screened hybrid HSE06 each relaxed all the atoms, at a fixed lattice. The learned potential PET-MAD, which knows no charge, relaxed 10 starts of the bare defect and 98 with the passivant, and proposed their forms. Rough neutral single points, and then the relaxed states' orbitals, suggested which charges could be stable with the Fermi level between about -1.6 and 1.4 eV on HSE06's scale below. No charge past ±4 was tried, nor past ±2 in a cell that differs from the clean one only by an O atom or an added H. r²SCAN relaxed the likeliest forms, and any that were built by rule, with the charge +1, 0 or −1 when bare and 0 with the passivant. In each charge that the passivated one held, it also relaxed any new form among the lowest two that another learned potential found from those forms and 32 or more distortions. For the passivated defect that search had two rounds, whose starts and forms are counted together, repeats included. The second had more and other distortions, and handed up to twice as many forms to r²SCAN. HSE06 relaxed the lowest of them, and further starts. Each charge's lowest state was then solved again with a free spin and a search for lower electronic states. A charge counts only if it stays at the defect, and its periodic images are removed by this study's own solution of Komsa and Pasquarello's model for layered dielectrics. The single points are only of the charges that HSE06 holds. So small a cell can't show a shallow level. A layer's band edges are calculated apart, in the same functional on a k-mesh, and lined up by the potential at its inner atoms. They are the bulk material's, and lack a thin layer's confinement, though a monolayer's are those of the lone sheet. A crystal's have r²SCAN's shift from spin–orbit coupling, which nothing else has, and a glass's lie in the tails of its bands. No energy has vibrations or temperature.", "known_errors": "Against 10 measured activation energies of H₂'s reaction with dangling bonds and of the H's loss, with zero-point terms, HSE06 was 0.35 eV off on average (16% of their size). That missed our marks, but beat predicting no change between like cases. The others' mean misses were: HISS 0.36 eV (17%), r²SCAN 0.39 eV (18%). At the Si and Ge of a channel, its barriers counted from H₂ in the gas were on average 0.33 eV too low (21%), and its energies to free an H atom 0.48 eV too high (18%). Some of the measured barriers count from H₂ dissolved in the oxide, which could move that first error by 0.1 eV (6%) either way. Those are all in Si, SiGe, SiC or SiO₂, and no other material's, passivant's or step's energy was checked. r²SCAN's anharmonic X–H stretches were on average 2.6% from 12 measured ones, some of them on free surfaces. That failed our check, as it did no better between like cases than predicting no change. Against 10 measured levels of dangling bonds at Si and SiC under SiO₂, HSE06 was 0.58 eV off on average (28% of the gap). That failed our check, as it did no better between like cases than predicting no change. On Si its +1/0 levels were on average 0.31 eV too low (28%), and its 0/−1 levels 0.13 eV too high (12%). On SiC those of a C adatom over a second-layer C, which may not be the measured centre, were 2.01 eV too high (62%). Against 46 measured levels of main-group defects in bulk crystals, placed in the middle of such stacks' channels, HSE06 gave a value for 43, and was 0.13 eV off on average (7% of the gap). That missed our marks, but beat predicting no change between like cases. Against 24 measured levels of transition metals placed likewise, HSE06 was 0.18 eV off on average (13% of the gap). That passed our check. Against 9 measured levels in insulators, which are less surely assigned, HSE06 gave a value for 7, and was 0.54 eV off on average (8% of the insulator's calculated gap), mostly too low. That missed our marks, but beat predicting no change between like cases. Against 36 measured valence offsets at insulators, HSE06 was 0.73 eV off on average (36% of their size), mostly too low. That missed our marks, but beat predicting no change between like cases. HSE06's isotropic hyperfine couplings were a median of 22% from 9 measured ones. That missed our marks, but beat predicting no change between like cases. This stack's HSE06 barrier for holes from In₀.₅Ga₀.₅As into amorphous Al₂O₃, as a mean over its interfaces, is 1.17 eV (44%) over one laboratory's measurement. This stack's HSE06 barrier for electrons from the valence edge of In₀.₅Ga₀.₅As into amorphous Al₂O₃, as a mean over its interfaces, is 1.76 eV (52%) under the median of 2 laboratories' measurements. A 4×4 k-mesh moved r²SCAN's formation energies of seven defects by up to 0.03 eV (about 1%) in a stack on Si that is 12 Å wide, and a Si vacancy's by 0.18 eV (about 5%) in one of 11 Å. The search for forms had one round unless the method says two, and it can miss a lower one, above all in a glass. After one round, a harder search put some charge over 0.1 eV lower in r²SCAN in 18 of 70 random defects, by 0.55 eV on average (19% of those formation energies) and up to 1.3. After two, a third round did so in 8 of 50 others, by 0.47 eV on average (23% of those formation energies) and up to 1.0. A state with fewer than two unpaired electrons had our DFT code's light search for lower electronic states, and its standard one lowered none of 180 such states. In 139 defects, VASP's r²SCAN levels on the same structures differed by 0.02 eV on average (0.8% of the first layer's HSE06 gap). In 73 cases drawn at random, a wider search from another seed found a passivated form over 0.1 eV lower in r²SCAN for 21, by up to 3.44 eV (74% of its binding energy). In 69 cases, VASP's r²SCAN binding energy on the same structures differed by 0.03 eV on average (0.5%).", "notes": ["The stack was built round an H atom at this site, so a larger passivant may have less room than one that was there as the insulator grew.", "In each charge the search preferred forms in which the passivant stays as a cap on that atom. One with other bonds can be lower.", "In HSE06's charge 0 the passivant has left the defect's own atoms, and bonds to Al225 and Al236.", "Where a charge has rebonded, that goes into its binding and reaction energies too.", "Bare: At a level outside the gap of In₀.₅Ga₀.₅As, one of the two charges would in time give its carrier to those bands. It stays at the defect here, since this thin cell's gap is wider or its own atoms hold it.", "With the passivant: In HSE06's charge 0 every held start rebonded, so that the defect left the site at which it was made, or spread into the glass.", "With the passivant: No other charge was run, as no form had an orbital at the defect that could take one in that range. This cell can't show a shallow level."], "conventions": "Edges, levels and orbitals count from each functional's own valence edge of In₀.₅Ga₀.₅As, where that layer comes nearest to the bare defect. A built-in field makes that edge vary with depth, which moves any energy that changes the charge. A binding energy is what it takes to remove the passivant, and a reaction energy is negative where passivation gives energy off. An energy at an edge or at mid-gap has the Fermi level there in In₀.₅Ga₀.₅As, and each defect in its lowest held charge. Atoms keep their numbers in the clean stack, added ones follow those, and z runs across the layers. Each near atom is at its periodic image nearest the defect, so a bond may cross the cell's edge. An IAO charge is an atom's charge in our DFT code's intrinsic atomic orbitals.", "band_edges_eV": {"HSE06": {"In₀.₅Ga₀.₅As": {"valence": 0.0, "conduction": 0.52}, "amorphous Al₂O₃": {"valence": -4.07, "conduction": 1.37}}, "HISS": {"In₀.₅Ga₀.₅As": {"valence": 0.0, "conduction": 0.84}, "amorphous Al₂O₃": {"valence": -4.67, "conduction": 1.84}}, "TASK": {"In₀.₅Ga₀.₅As": {"valence": 0.0, "conduction": 0.83}, "amorphous Al₂O₃": {"valence": -3.77, "conduction": 2.35}}, "r²SCAN": {"In₀.₅Ga₀.₅As": {"valence": 0.0, "conduction": 0.19}, "amorphous Al₂O₃": {"valence": -3.41, "conduction": 0.96}}, "G₀W₀ from HSE06, in the bulk crystal, on HSE06's scale, with no like correction to the defect's levels": {"known_error": "G₀W₀'s edges aren't shown to be better than the hybrids'. It has no vertex terms or vibrations, its gap of Si is 1.41 eV, or 26% over the 1.12 measured at room temperature, and a start from r²SCAN made seven crystals' gaps 6 to 15% narrower.", "In₀.₅Ga₀.₅As": {"valence": -0.53, "conduction": 0.14}}}, "binding_energy_eV": {"against a free OH radical": {"with both in charge 0": {"HSE06": 4.07, "HISS": 4.18, "r²SCAN": 4.23}, "at the valence edge": {"HSE06": 3.51, "HISS": 3.51, "r²SCAN": 3.95}, "at mid-gap": {"HSE06": 3.77, "HISS": 3.93, "r²SCAN": 4.04}, "at the conduction edge": {"HSE06": 4.03, "HISS": 4.11, "r²SCAN": 4.14}}}, "reaction_energy_at_mid-gap_eV": {"exchanging atoms with O₂ molecules and H₂ molecules": {"HSE06": -3.38, "HISS": -3.7, "r²SCAN": -3.59}, "from H₂O, giving off 1/2 H₂": {"HSE06": -0.76, "HISS": -0.94, "r²SCAN": -1.11}}, "effect on the gap of In₀.₅Ga₀.₅As": {"bare, it has the charge +1 across the gap, as a fixed charge or an ionised donor; with the passivant, it is neutral across the gap": ["HSE06", "r²SCAN"], "bare, it has a deep level in the gap; with the passivant, it is neutral across the gap": ["HISS"]}, "lowest_held_charges_as_the_Fermi_level_rises_through_that_gap": {"bare": {"HSE06": ["+1"], "HISS": ["+1", "0", "−1"], "TASK": ["+1", "−1"], "r²SCAN": ["+1"]}, "passivated": {"HSE06": ["0"], "HISS": ["0"], "r²SCAN": ["0"]}}, "charge_transition_levels_eV": {"bare": {"+1/0": {"HSE06": 0.56, "HISS": 0.68, "TASK": 0.44, "r²SCAN": 0.28}, "0/−1": {"HSE06": 0.62, "HISS": 0.77, "TASK": 0.41, "r²SCAN": 0.41}}, "passivated": "No deep level was found."}, "agreement_of_the_functionals": {"spread_of_the_binding_energy_at_mid-gap": "0.27 eV, or 7% of HSE06's binding energy", "all_give_the_reaction_with_the_elements_one_sign": true, "all_give_one_effect_on_the_gap": false}, "bare_at_mid-gap_in_HSE06": [{"charge": "+1", "net_spin_moment_mu_B": 0, "atoms": [{"atom": "As101", "bonds_angstrom": {"Al236": 2.502, "Ga94": 2.529, "As98": 2.541, "In93": 2.727}, "bond_angles_degrees": [100.6, 106.5, 107.2, 109.4, 110.6, 121.7], "iao_charge": -0.1, "iao_charge_in_the_clean_stack": -0.12}, {"atom": "Al184", "bonds_angstrom": {"O215": 1.718, "O187": 1.739, "O172": 1.779, "O221": 1.833}, "bond_angles_degrees": [86.6, 90.8, 97.4, 110.4, 128.7, 131.5], "iao_charge": 1.37, "iao_charge_in_the_clean_stack": 1.35}, {"atom": "O214", "bonds_angstrom": {"Al179": 1.794, "Al135": 1.822, "Al113": 1.928}, "bond_angles_degrees": [103.3, 114.1, 121.2], "iao_charge": -0.89, "iao_charge_in_the_clean_stack": -0.86}], "new_bonds_angstrom": {"As98–As101": 2.54}, "broken_bonds_angstrom": {"Al184–O214": 2.52}, "largest_move_of_a_host_atom_angstrom": {"within 5 Å": 0.9, "beyond": 0.21}, "included_correction_for_periodic_images_eV": 0.05}], "passivated_in_HSE06": [{"charge": "0", "net_spin_moment_mu_B": 0, "atoms": [{"atom": "O248", "bonds_angstrom": {"H249": 0.958, "Al225": 1.873, "Al236": 2.003}, "bond_angles_degrees": [94.2, 128.9, 131.0], "iao_charge": -0.79}, {"atom": "H249", "bonds_angstrom": {"O248": 0.958}, "iao_charge": 0.39}, {"atom": "As101", "bonds_angstrom": {"As98": 2.499, "Ga94": 2.535, "Al236": 2.552, "In93": 2.719}, "bond_angles_degrees": [102.0, 102.5, 107.0, 109.7, 115.1, 120.3], "iao_charge": -0.09, "iao_charge_in_the_clean_stack": -0.12}, {"atom": "Al155", "bonds_angstrom": {"O226": 1.793, "O174": 1.821, "O243": 1.837, "O247": 1.871, "O139": 2.013}, "iao_charge": 1.33, "iao_charge_in_the_clean_stack": 1.34}, {"atom": "O164", "bonds_angstrom": {"Al192": 1.68, "Al235": 1.691}, "bond_angles_degrees": [122.7], "iao_charge": -0.95, "iao_charge_in_the_clean_stack": -0.92}, {"atom": "Al184", "bonds_angstrom": {"O215": 1.719, "O187": 1.761, "O172": 1.774, "O221": 1.793}, "bond_angles_degrees": [89.7, 91.5, 98.0, 115.9, 125.8, 129.8], "iao_charge": 1.39, "iao_charge_in_the_clean_stack": 1.35}, {"atom": "O214", "bonds_angstrom": {"Al135": 1.794, "Al179": 1.795, "Al113": 1.882}, "bond_angles_degrees": [107.5, 117.9, 124.9], "iao_charge": -0.9, "iao_charge_in_the_clean_stack": -0.86}], "new_bonds_angstrom": {"As98–As101": 2.5, "O110–Al122": 2.29, "O139–Al158": 2.16, "Al155–O247": 1.87, "Al166–O209": 2.02, "Al225–O248": 1.87, "Al236–O248": 2.0, "O248–H249": 0.96}, "broken_bonds_angstrom": {"Al155–O164": 3.26, "Al184–O214": 2.88}, "largest_move_of_a_host_atom_angstrom": {"within 5 Å": 1.16, "beyond": 0.6}, "included_correction_for_periodic_images_eV": -0.06, "near_atoms_angstrom": {"O248": [0.42, -0.67, 0.68], "H249": [0.92, -0.65, -0.14], "As101": [-1.34, 1.32, -0.54], "Al236": [-0.37, 0.82, 1.77], "Al225": [0.58, -1.83, 2.14], "O116": [1.25, 1.57, 2.15], "O220": [-0.61, -0.63, 2.84], "Ga94": [0.65, 2.3, -1.77], "In93": [-2.27, -0.85, -1.89], "O247": [2.23, -1.13, 2.49], "O145": [-0.86, -2.9, 1.87], "Al223": [2.69, 0.52, 2.31], "O148": [-1.74, 1.87, 2.53], "Al117": [-2.06, -1.71, 2.5], "As86": [2.12, 0.66, -3.07], "O201": [-3.22, -0.52, 2.08], "As104": [2.67, -2.91, -0.43], "Ga96": [0.87, -3.67, -2.02], "In89": [3.87, -0.92, -1.77], "Al179": [-3.33, 1.05, 2.64], "As98": [-3.22, 2.94, -0.79], "O243": [1.09, -2.75, 3.72], "O139": [2.61, 0.63, 4.1], "Al155": [1.96, -1.26, 4.34], "O214": [-4.93, 1.61, 2.07], "Al135": [-4.68, 3.13, 1.16], "O226": [0.78, -0.88, 5.64], "O172": [-3.52, 1.87, 4.27], "Al113": [5.63, 0.3, 1.64], "O174": [3.52, -1.53, 5.24], "Al235": [0.06, -2.21, 6.64], "Al184": [-5.08, 2.52, 4.79], "O164": [1.26, -3.4, 6.7], "O187": [5.3, 1.68, 5.28], "O215": [-5.81, 3.97, 4.21], "Al192": [0.95, -5.02, 6.43], "O221": [-4.54, 2.55, 6.51]}}], "hydrogen's_vibrations_in_r²SCAN": {"charge": "0", "stretches_with_only_that_bond's_atoms_moving_per_cm": [{"bond": "O248–H249", "length_angstrom": 0.962, "with_H": {"harmonic": 3783, "anharmonic_fundamental": 3596}, "with_D": {"harmonic": 2754, "anharmonic_fundamental": 2654}}]}, "higher_forms_with_the_passivant": {"charge 0": {"HSE06": [{"eV_higher": 0.1, "net_spin_moment_mu_B": 0, "new_bonds_angstrom": {"As98–As101": 2.54, "O110–Al122": 2.23, "O139–Al158": 2.11, "Al155–O247": 1.85, "Al166–O209": 2.02, "Al225–O248": 1.78, "O248–H249": 0.96}, "broken_bonds_angstrom": {"Al155–O164": 3.27, "Al184–O214": 2.86}}], "r²SCAN": [{"eV_higher": 0.08, "net_spin_moment_mu_B": 0, "new_bonds_angstrom": {"As98–As101": 2.56, "O110–Al122": 2.18, "O139–Al158": 2.11, "Al155–O247": 1.86, "Al166–O209": 2.02, "Al225–O248": 1.79, "O248–H249": 0.96}, "broken_bonds_angstrom": {"Al155–O164": 3.26, "Al184–O214": 2.86}}, {"eV_higher": 0.55, "net_spin_moment_mu_B": 0, "new_bonds_angstrom": {"As98–As101": 2.55, "Al166–O209": 2.19, "Al225–O248": 1.81, "O248–H249": 0.96}, "broken_bonds_angstrom": {"Al155–O164": 3.05, "Al184–O214": 2.76}}]}}, "run_times": ["r²SCAN relaxation in our DFT code, 8 runs (246 to 247 atoms): 162 to 549 s each on 16 vCPUs (AMD EPYC, Intel Xeon).", "search of the defect's forms with the learned potential PET-MAD, 3 runs (246 to 248 atoms): 183 to 787 s each on 16 vCPUs (AMD EPYC).", "r²SCAN single point with a search for lower states in our DFT code, 4 runs (246 to 247 atoms): 108 to 257 s each on 32 vCPUs (AMD EPYC).", "r²SCAN rough single points on the proposed forms in our DFT code, 5 runs (246 to 248 atoms): 56 to 251 s each on 16 vCPUs (AMD EPYC 9755, Intel Xeon, Intel Xeon 6975P-C).", "HSE06 relaxation in our DFT code (247 atoms): 280 s on 32 vCPUs (AMD EPYC).", "HSE06 single point with a search for lower states in our DFT code, 4 runs (246 to 247 atoms): 51 to 57 s each on one H200.", "HSE06 relaxation in our DFT code, 4 runs (246 atoms): 18 to 58 s each on one H200.", "HISS single point with a search for lower states in our DFT code, 4 runs (246 to 247 atoms): 69 to 85 s each on one H200.", "TASK single point with a search for lower states in our DFT code, 4 runs (246 to 247 atoms): 102 to 497 s each on 32 vCPUs (AMD EPYC, Intel Xeon).", "r²SCAN relaxation in our DFT code, 5 runs (247 to 248 atoms): 21 to 32 s each on one H100.", "relaxations with a learned potential, and not DFT, 2 runs (248 atoms): 14 to 17 s each on one shared H100.", "r²SCAN single point with a search for lower states in our DFT code (248 atoms): 16 s on one H100.", "HSE06 relaxation in our DFT code, 2 runs (248 atoms): 28 to 33 s each on one H100.", "HSE06 single point with a search for lower states in our DFT code (248 atoms): 55 s on one H100.", "HISS single point with a search for lower states in our DFT code (248 atoms): 79 s on one H100.", "r²SCAN displacements of hydrogen in our DFT code (248 atoms): 749 s on 16 vCPUs (AMD EPYC 9755)."]}